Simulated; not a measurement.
{"formula": "Hf2NbAg", "space_group": "P4/mmm", "property": "orbital make-up of the electronic states", "method": {"name": "r²SCAN, with Löwdin's projections of the states", "program": "our DFT code", "known_error": "In our tests on 61 crystals, our DFT code and VASP agreed within 0.05 eV on a centre and 1 point on a share nine times in ten, but another choice of orbitals often changes a share by 10 to 60% of itself, and typically moves a centre by 0.1 eV, or by 0.3 for an early metal's d and 0.7 for a metal's p."}, "notes": ["Our DFT code projects the states on free atoms' orbitals, made orthogonal by Löwdin's method, and our own script averages over energy, so counts and shares are approximate.", "A shell's centre is the mean energy of the middle 80% of its filled states, over all its element's atoms, and its marks are the means around their 10% and 90% points. Its count includes its share of the bonds, so a formally empty shell has one too.", "Energies are from the Fermi level, and states are counted down to −12 eV, or −17 for Hf 5d and Nb 4d. A shell may have gaps between its marks, so its centre is a mean and needn't be a level. Weight in a distant band can pull a mark far out, and the centre too.", "Densities of states are of both spins, and are converged to about 5%, except beside narrow peaks and in dips. Those at the Fermi level are averaged over about 0.1 eV, so beside a steep edge they take in its tail.", "The rest of the states lies in shells that aren't named, such as most elements' outer s, or in no orbital, as between the atoms. Most metals' empty p shells aren't projected on, so their neighbours' counts and shares take in part of that weight.", "These states are calculated without spin–orbit coupling, which would split Hf 5d."], "values": {"filled_shells": {"Hf 5d": {"electrons_per_atom": 3.0, "centre_eV": -1.65, "lower_mark_eV": -4.5, "upper_mark_eV": -0.3}, "Nb 4d": {"electrons_per_atom": 4.5, "centre_eV": -1.47, "lower_mark_eV": -3.0, "upper_mark_eV": -0.3}, "Ag 4d": {"electrons_per_atom": 9.7, "centre_eV": -5.5, "lower_mark_eV": -5.9, "upper_mark_eV": -4.6}}, "states_at_the_fermi_level_per_eV_per_atom": 0.9, "mean_states_per_eV_per_atom_in_ranges_from_the_fermi_level": {"−1.5 to 0 eV": 1.05, "−0.3 to 0 eV": 1.03, "0 to 0.3 eV": 0.9, "0 to 1.5 eV": 0.7}, "shares_at_the_fermi_level_percent": {"Hf 5d": 50, "Nb 4d": 31, "Ag 4d": 2, "the rest": 17}, "states_at_the_fermi_level_per_eV_per_atom_of_its_element": {"Hf 5d": 0.9, "Nb 4d": 1.11, "Ag 4d": 0.09}}, "structure": {"cell": {"a": 3.383, "c": 6.906}, "sites": [["Hf", "2g", 0, 0, 0.2392], ["Nb", "1c", 0.5, 0.5, 0], ["Ag", "1d", 0.5, 0.5, 0.5]], "relaxed_in": "r²SCAN", "starting_structure": "a calculated one from the Alexandria database"}, "ground_state": {"method": "r²SCAN", "program": "our DFT code", "energy_above_hull_meV_per_atom": 89, "magnetic_order": "none"}, "notes_on_the_results": {"notes": ["Within 1.5 eV of the Fermi level the density of states, per eV and atom and averaged over about 0.1 eV, is highest (1.40) at −0.75 eV. It stays above half of that from −1.43 to +0.88 eV. Within 1.5 eV of the Fermi level it is lowest (0.24) at +1.35 eV."]}, "run_times": {"this_property": ["Our DFT code, r²SCAN single point with density of states (4 atoms, 605 k-points, 3,610-point k-mesh for the density of states): 18 s on 4 vCPUs (AMD EPYC)."]}}